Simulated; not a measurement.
{"formula": "KNaGeF6", "space_group": "Pnma", "property": "phonon spectrum", "method": {"name": "harmonic phonons by finite displacements in r²SCAN", "program": "Our DFT code for the forces and phonopy 4.13 for the interpolation, with our own scripts for the force constants and sums", "known_error": "In our tests of r²SCAN, 11 of 136 crystals with a measured structure had an imaginary mode, and in 7 crystals whose lowest mode was at 20i to 73i cm⁻¹, VASP's lay within 9 cm⁻¹ of it."}, "notes": ["The force constants are from frozen waves at 8 distinct wavevectors, on a superlattice that is at least 11 Å across.", "The LO–TO splitting is from Born charges and ε∞ found by perturbation theory in our DFT code with r²SCAN.", "The optical frequencies at Γ are without the shift of the longitudinal modes.", "The zone's boundary is listed only where a wave doubles the cell.", "The dispersion's lines are in the reciprocal axes of the conventional cell, and run from Γ up to the wave that doubles the primitive cell. A point with * is interpolated, which is least sure for the lowest branches, and can make a real mode imaginary. At ζ = 0 the longitudinal modes have their shift for that direction. Only the lowest and the highest modes are listed, and … stands for the rest.", "A negative frequency is an imaginary one.", "Wavevectors q are in the reciprocal axes of the conventional cell.", "The remaining notes are on the crystal's structure and ground state.", "The gap of a halide in r²SCAN is typically 25 to 35% too narrow, by our tests."], "caution": "Some of these results are doubtful; see the notes after them.", "structure": {"cell": {"a": 9.57, "b": 5.539, "c": 9.686}, "sites": [["K", "4c", 0.0226, 0.25, 0.1733], ["Na", "4c", 0.3718, 0.25, 0.9565], ["Ge", "4c", 0.2321, 0.25, 0.5818], ["F", "4c", 0.1028, 0.25, 0.4429], ["F", "4c", 0.3579, 0.25, 0.7197], ["F", "8d", 0.132, 0.0155, 0.6617], ["F", "8d", 0.1718, 0.5192, 0.9908]], "relaxed_in": "r²SCAN", "starting_structure": "a calculated one from the Materials Cloud three-dimensional crystals database, as copied in the data set Massive Atomic Diversity"}, "values": {"has_imaginary_modes": true, "most_imaginary_frequency_cm-1": -59, "most_imaginary_at": "q = (1/2, 0, 0)", "highest_frequency_cm-1": 663, "optical_frequencies_at_gamma_cm-1": [-59, -55, -22, 28, 40, 48, 51, 51, 52, 55, 61, 64, 67, 70, 73, 75, 82, 85, 86, 95, 111, 114, 114, 115, 117, 118, 124, 129, 129, 131, 135, 138, 140, 140, 144, 148, 153, 153, 161, 163, 171, 175, 177, 181, 195, 206, 208, 208, 213, 218, 218, 219, 219, 223, 223, 226, 228, 307, 310, 313, 314, 321, 321, 321, 324, 333, 333, 336, 338, 339, 340, 344, 344, 346, 348, 352, 356, 358, 365, 374, 376, 479, 480, 481, 484, 487, 490, 493, 505, 582, 583, 592, 600, 605, 606, 610, 612, 615, 615, 618, 624, 630, 632, 645, 660], "highest_longitudinal_frequency_at_gamma_cm-1": 663, "frequencies_at_zone_boundary_cm-1": {"q = (1/2, 0, 0)": [-59, -59, 19, 19, 30, 30, 38, 38, 48, 48, 51, 51, 55, 55, 64, 64, 72, 72, 80, 80, 82, 82, 97, 97, 116, 116, 121, 121, 124, 124, 130, 130, 133, 133, 138, 138, 143, 143, 151, 151, 155, 155, 175, 175, 187, 187, 190, 190, 208, 208, 213, 213, 215, 215, 221, 221, 221, 221, 226, 226, 309, 309, 315, 315, 318, 318, 323, 323, 334, 334, 337, 337, 339, 339, 346, 346, 355, 355, 356, 356, 367, 367, 375, 375, 478, 478, 482, 482, 489, 489, 504, 504, 583, 583, 596, 596, 611, 611, 613, 613, 616, 616, 624, 624, 635, 635, 661, 661], "q = (1/2, 0, 1/2)": [-59, -59, 20, 20, 40, 40, 41, 41, 44, 44, 49, 49, 59, 59, 65, 65, 67, 67, 80, 80, 82, 82, 96, 96, 118, 118, 121, 121, 121, 121, 128, 128, 135, 135, 138, 138, 141, 141, 152, 152, 155, 155, 166, 166, 190, 190, 191, 191, 210, 210, 213, 213, 217, 217, 220, 220, 220, 220, 224, 224, 311, 311, 316, 316, 317, 317, 319, 319, 334, 334, 335, 335, 347, 347, 348, 348, 354, 354, 354, 354, 370, 370, 371, 371, 480, 480, 483, 483, 487, 487, 504, 504, 589, 589, 595, 595, 613, 613, 614, 614, 616, 616, 621, 621, 638, 638, 653, 653], "q = (0, 0, 1/2)": [-57, -57, 13, 13, 36, 36, 39, 39, 48, 48, 49, 49, 59, 59, 62, 62, 63, 63, 79, 79, 86, 86, 100, 100, 114, 114, 116, 116, 125, 125, 128, 128, 135, 135, 138, 138, 141, 141, 150, 150, 156, 156, 169, 169, 182, 182, 197, 197, 207, 207, 213, 213, 214, 214, 221, 221, 224, 224, 226, 226, 310, 310, 313, 313, 318, 318, 326, 326, 332, 332, 336, 336, 344, 344, 346, 346, 351, 351, 355, 355, 369, 369, 375, 375, 480, 480, 483, 483, 487, 487, 500, 500, 588, 588, 599, 599, 612, 612, 615, 615, 615, 615, 620, 620, 640, 640, 654, 654], "q = (0, 1/2, 1/2)": [-30, -30, 20, 20, 51, 51, 61, 61, 62, 62, 67, 67, 70, 70, 80, 80, 85, 85, 93, 93, 96, 96, 99, 99, 112, 112, 121, 121, 124, 124, 132, 132, 132, 132, 135, 135, 149, 149, 160, 160, 165, 165, 174, 174, 178, 178, 180, 180, 208, 208, 216, 216, 219, 219, 220, 220, 224, 224, 228, 228, 311, 311, 316, 316, 318, 318, 322, 322, 324, 324, 327, 327, 343, 343, 344, 344, 351, 351, 356, 356, 372, 372, 375, 375, 479, 479, 481, 481, 508, 508, 516, 516, 584, 584, 592, 592, 595, 595, 605, 605, 625, 625, 626, 626, 636, 636, 654, 654], "q = (0, 1/2, 0)": [-24, -24, -10, -10, 53, 53, 56, 56, 65, 65, 72, 72, 73, 73, 80, 80, 83, 83, 91, 91, 101, 101, 102, 102, 110, 110, 115, 115, 125, 125, 128, 128, 135, 135, 138, 138, 150, 150, 157, 157, 165, 165, 173, 173, 180, 180, 180, 180, 210, 210, 214, 214, 218, 218, 221, 221, 224, 224, 228, 228, 313, 313, 315, 315, 316, 316, 321, 321, 323, 323, 326, 326, 345, 345, 348, 348, 350, 350, 355, 355, 371, 371, 375, 375, 479, 479, 481, 481, 506, 506, 516, 516, 584, 584, 592, 592, 595, 595, 606, 606, 626, 626, 626, 626, 635, 635, 653, 653], "q = (1/2, 1/2, 0)": [-19, -19, -19, -19, 58, 58, 58, 58, 64, 64, 64, 64, 72, 72, 72, 72, 90, 90, 90, 90, 101, 101, 101, 101, 111, 111, 111, 111, 129, 129, 129, 129, 136, 136, 136, 136, 154, 154, 154, 154, 168, 168, 168, 168, 180, 180, 180, 180, 213, 213, 213, 213, 219, 219, 219, 219, 226, 226, 226, 226, 313, 313, 313, 313, 320, 320, 320, 320, 326, 326, 326, 326, 345, 345, 345, 345, 351, 351, 351, 351, 374, 374, 374, 374, 480, 480, 480, 480, 512, 512, 512, 512, 588, 588, 588, 588, 600, 600, 600, 600, 626, 626, 626, 626, 645, 645, 645, 645], "q = (1/2, 1/2, 1/2)": [-18, -18, -18, -18, 53, 53, 53, 53, 63, 63, 63, 63, 75, 75, 75, 75, 91, 91, 91, 91, 99, 99, 99, 99, 117, 117, 117, 117, 125, 125, 125, 125, 135, 135, 135, 135, 154, 154, 154, 154, 170, 170, 170, 170, 181, 181, 181, 181, 212, 212, 212, 212, 218, 218, 218, 218, 226, 226, 226, 226, 312, 312, 312, 312, 320, 320, 320, 320, 328, 328, 328, 328, 346, 346, 346, 346, 349, 349, 349, 349, 375, 375, 375, 375, 480, 480, 480, 480, 512, 512, 512, 512, 586, 586, 586, 586, 600, 600, 600, 600, 625, 625, 625, 625, 646, 646, 646, 646]}, "dispersion_cm-1": {"(ζ, 0, 0)": {"ζ = 0": [-59, -55, -22, 0, 0, 0, 28, 40, 48, 51, 51, 52, 61, 62, 64, 67, 70, "…", 629, 630, 632, 660, 663], "ζ = 1/4*": [-59, -57, -9, 14, 20, 24, 30, 42, 44, 50, 51, 52, 54, 60, 64, "…", 626, 632, 635, 660, 662], "ζ = 3/8*": [-59, -58, 14, 19, 25, 30, 36, 42, 46, 47, 49, 51, 52, 60, 63, "…", 625, 634, 635, 660, 662], "ζ = 1/2": [-59, -59, 19, 19, 30, 30, 38, 38, 48, 48, 51, 51, 55, 55, 64, 64, 72, 72, 79, 79, 82, 82, 97, 97, 116, 116, 121, 121, 124, 124, "…", 613, 613, 616, 616, 624, 624, 635, 635, 661, 661]}, "(0, ζ, 0)": {"ζ = 0": [-59, -55, -22, 0, 0, 0, 40, 45, 48, 51, 51, 52, 55, 62, 64, 67, 70, "…", 630, 632, 645, 660, 662], "ζ = 1/4*": [-48, -47, 12, 31, 34, 35, 53, 54, 57, 60, 62, 65, 69, 70, 71, "…", 628, 629, 641, 644, 661], "ζ = 1/2": [-24, -24, -10, -10, 53, 53, 56, 56, 65, 65, 72, 72, 73, 73, 80, 80, 83, 83, 91, 91, 101, 101, 102, 102, 110, 110, 115, 115, 125, 125, "…", 606, 606, 626, 626, 626, 626, 635, 635, 653, 653]}, "(0, 0, ζ)": {"ζ = 0": [-59, -55, -22, 0, 0, 0, 28, 40, 48, 51, 51, 52, 55, 61, 65, 67, 70, "…", 624, 632, 645, 656, 660], "ζ = 1/4*": [-58, -55, -17, 19, 20, 26, 30, 39, 49, 50, 51, 53, 56, 58, 60, "…", 623, 634, 645, 655, 656], "ζ = 1/2": [-57, -57, 13, 13, 36, 36, 39, 39, 48, 48, 49, 49, 59, 59, 62, 62, 63, 63, 79, 79, 86, 86, 100, 100, 114, 114, 116, 116, 125, 125, "…", 615, 615, 615, 615, 620, 620, 640, 640, 654, 654]}}, "density_of_states": {"bin_width_cm-1": 40, "percent_of_modes": [3, 12, 10, 12, 7, 11, 0, 6, 13, 4, 0, 2, 6, 0, 4, 8, 2], "percent_imaginary": 2.0}, "mean_frequency_cm-1": null, "zero_point_energy_meV_per_atom": null, "vibrational_entropy_J_per_K_mol_atoms": null, "isochoric_heat_capacity_J_per_K_mol_atoms": null}, "ground_state": {"method": "r²SCAN", "program": "our DFT code", "energy_above_hull_meV_per_atom": 13, "magnetic_order": "none"}, "notes_on_the_results": {"notes": ["There are imaginary modes at 8 of the 8 wavevectors that were calculated. The lowest calculated mode is 59i cm⁻¹ at q = (1/2, 0, 0). It has 96% of its kinetic energy on F. F moves furthest. So the crystal would distort at 0 K, unless zero-point motion prevents it. Heat can make such a structure stable, which harmonic phonons can't show.", "The sums over the modes don't count as values, since they need every mode to be real. With every imaginary mode, which is 2.0% of all, taken as a real one of the same size, the sums over the zone give a mean frequency of 274 cm⁻¹, a zero-point energy of 51.0 meV per atom, and at 298 K an entropy of 27.8 and a heat capacity of 20.8 J/(K·mol of atoms). The lowest gap in the spectrum runs from 199 to 206 cm⁻¹."]}, "run_times": {"this_property": ["Our DFT code, r²SCAN single point (36 atoms, 16 k-points): 23 s on 4 vCPUs (AMD EPYC).", "Our DFT code, r²SCAN single point, 138 runs: from 7 s (36 atoms, 16 k-points) to 29 s (72 atoms, 8 k-points) on 16 vCPUs, summing to 36 min.", "Our DFT code, r²SCAN DFPT permittivity and Born charges with their ground state (36 atoms, 16 k-points, further k-points of its own for the field's response): 23 s on 16 vCPUs (AMD EPYC).", "phonopy, phonon spectrum and thermal properties from given force constants (36 atoms): 17 s on 4 vCPUs (Intel Xeon).", "phonopy, phonon density of states from given force constants (36 atoms): 2 s on 4 vCPUs (Intel Xeon).", "phonopy, phonon dispersion from given force constants (36 atoms): 2 s on 4 vCPUs (Intel Xeon).", "Together these used 9.8 vCPU-hours."]}}